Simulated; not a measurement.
{"formula": "Cu3Ag", "space_group": "P4/mmm", "property": "dilute substitutional solute", "of": {"solute": "Y"}, "method": {"name": "r²SCAN supercell, relaxed in a fixed cell and corrected for its strain", "program": "dft", "known_error": "In pure non-magnetic metals, plain r²SCAN missed 22 measured heats of solution by 0.13 eV on average and up to 0.5, 32 changes of volume by 0.6 Å³ and up to 3.8, with transition metals' the worst, and 18 bindings with a vacancy by 0.07 eV and up to 0.2, and all three heats at saturation were 0.3 to 0.7 eV too high; no compound was checked."}, "notes": ["One atom of Y took the place of one of Ag or Cu in a supercell of 64 atoms that repeats every 10.4 Å, and the atoms were relaxed in the fixed cell. Each of three unlike sites was calculated.", "An element's sites are numbered in the order in which the structure lists them."], "caution": "Some of these results are doubtful; see the notes after them.", "structure": {"cell": {"a": 2.718, "c": 7.01}, "sites": [["Cu", "1a", 0, 0, 0], ["Cu", "2h", 0.5, 0.5, 0.2245], ["Ag", "1b", 0, 0, 0.5]], "relaxed_in": "r²SCAN", "starting_structure": "a calculated one from the Open Quantum Materials Database"}, "values": {"replaces": "Ag", "heat_of_solution_from_its_element_eV": -0.12, "chemical_potential_of_the_replaced_atom_for_that_heat_from_its_element_eV": 0.0, "heat_of_solution_at_saturation_eV": 1.22, "change_of_volume_Å3_per_solute_atom": 10.5}, "ground_state": {"method": "r²SCAN", "program": "dft", "energy_above_hull_meV_per_atom": 80, "magnetic_order": "none"}, "notes_on_the_results": {"notes": ["Its heat of solution on Ag is −0.12 eV, counted from hcp Y (space group P6_3/mmc, ferromagnetic in r²SCAN, unlike the real metal; the moments lower that metal by about 40 meV per Y atom), so dissolving it gives off heat. By these energies the host lies above a mixture of other phases, and so can't grow in equilibrium. The conditions that those would set stand in for its growth, with a chemical potential, counted from the element at 0 K, of 0.00 eV for Ag. The heat would be 0.17 eV on Cu1 and 0.24 eV on Cu2. At saturation the heat on Ag is 1.22 eV, with chemical potentials, counted from the elements at 0 K, of −1.34 eV for Y and 0.00 eV for Ag, in equilibrium with elemental Ag, elemental Cu and solid YCu₄Ag (structure by analogy). That heat depends on how stable solid YCu₄Ag really is, for which only a predicted structure was used. The higher the heat at saturation, the less dissolves. The host lies 80 meV per atom above its competing phases of other formulas, and is taken as level with them for the chemical potentials, which is a convention: setting them by the host and some of those phases could move a heat by many times that much.", "With the Y on Ag, relaxing moves the nearest atoms: 4 Ag by 0.07 Å outwards; 8 Cu by 0.07 Å outwards. The Y stays on the site, and as nearest neighbours has 8 Cu at 2.79 Å and 4 Ag at 2.79 Å. By the cell's stress and the host's bulk modulus, each atom of Y would swell the crystal by 10.5 Å³, or 81% of a mean atom's volume. For the fixed cell's strain, 0.04 eV has been taken off its energy there. For a large misfit, larger cells changed the heats by up to 0.2 eV in our three tests, and may change them by more. This state has no moments, and no run started with one on the solute.", "On Cu1 the Y would change the volume by +18.3 Å³, and has 12 Cu at 2.69 to 2.89 Å and 2 Ag at 3.14 Å. On Cu2 it would change the volume by +17.2 Å³, and has 9 Cu at 2.66 to 2.91 Å and 4 Ag at 2.85 Å.", "No site between the atoms was calculated. Each cell was relaxed again after the Y had been pushed 0.3 Å off its place, so that no symmetry could hold it. That gained no more than 0.02 eV. A lower form may still have been missed. Zero-point motion and the entropy of vibrations are left out.", "The remaining notes are on the crystal's structure and ground state.", "Another structure of this formula, one from OQMD in space group P4/nmm, lies 22 meV per atom below the crystal."]}, "run_times": {"this_property": ["Choice of a supercell: 3 s on 16 vCPUs (AMD EPYC).", "r²SCAN single point, 3 runs (4 atoms, 3,072 k-points): 13 to 14 s each on 4 vCPUs (Intel Xeon), summing to 41 s.", "r²SCAN single point, 7 runs (64 atoms): from 25 s (3×3×3 k-mesh, spin-polarised) to 4.5 min (192 k-points) on 16 vCPUs, summing to 15 min.", "r²SCAN relaxation in a fixed cell, 9 runs (64 atoms, 3×3×3 k-mesh): from 18 s (4 steps) to 5.4 min (5 steps) on 16 vCPUs, summing to 17 min.", "Together these used 8.7 vCPU-hours.", "Its runs, timed or not, include those on the perfect crystal, but not any shared ones behind its elements' energies and its competing phases."]}}